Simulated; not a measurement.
{"formula": "YAsO3", "space_group": "R3m", "property": "infrared spectrum", "method": {"name": "r²SCAN, from the harmonic vibrations at Γ and the Born charges", "program": "dft", "known_error": "In our tests of r²SCAN on 200 measured infrared and Raman lines of 41 crystals, half of the frequencies were within 1.6% and nine in ten within 7%, soft ones worst, but no intensity was compared with a measurement."}, "notes": ["By symmetry, the optical modes are 3A1 + 4E, seen in both Raman and infrared spectra; and A2, seen in neither.", "Only a few kinds of bond are examined in naming a mode's motion, so it may also stretch others.", "The lines are at their harmonic, transverse frequencies. Stability away from Γ wasn't calculated. Intensities are areas, averaged over directions and for a mole of the formula as it's written. A relative one has the largest as 100, and is null where symmetry forbids the line. Brackets give the direction of the field that is absorbed. Only the main shares of the kinetic energy are given.", "The remaining notes are on the crystal's structure and ground state.", "The gap in r²SCAN is typically 20 to 30% too narrow, by our tests."], "values": {"infrared_active_lines": 7, "strongest_line_cm-1": 587, "its_intensity_km_per_mol": 1997, "total_intensity_km_per_mol": 3409, "highest_polar_longitudinal_frequency_cm-1": 749, "lines": [{"frequency_cm-1": 145, "symmetry": "A2", "relative_intensity": null, "raman_active": false, "kinetic_energy": "O 100%", "motion": "turns AsO₃ groups"}, {"frequency_cm-1": 176, "symmetry": "E (⊥ c)", "relative_intensity": 1, "raman_active": true, "kinetic_energy": "As 42%, Y 38%, O 19%"}, {"frequency_cm-1": 239, "symmetry": "A1 (∥ c)", "relative_intensity": 7, "raman_active": true, "kinetic_energy": "Y 57%, As 32%"}, {"frequency_cm-1": 285, "symmetry": "E (⊥ c)", "relative_intensity": 33, "raman_active": true, "kinetic_energy": "O 83%, Y 16%"}, {"frequency_cm-1": 421, "symmetry": "E (⊥ c)", "relative_intensity": 0, "raman_active": true, "kinetic_energy": "O 87%", "motion": "bends AsO₃ groups"}, {"frequency_cm-1": 496, "symmetry": "A1 (∥ c)", "relative_intensity": 28, "raman_active": true, "kinetic_energy": "O 73%, As 26%", "motion": "bends AsO₃ groups"}, {"frequency_cm-1": 587, "symmetry": "E (⊥ c)", "relative_intensity": 100, "raman_active": true, "kinetic_energy": "O 88%", "motion": "stretches As–O antisymmetrically"}, {"frequency_cm-1": 746, "symmetry": "A1 (∥ c)", "relative_intensity": 0, "raman_active": true, "kinetic_energy": "O 94%", "motion": "stretches As–O symmetrically"}]}, "structure": {"cell": {"a": 6.092, "c": 8.114}, "sites": [["Y", "3a", 0, 0, 0], ["As", "3a", 0, 0, 0.3554], ["O", "9b", 0.1922, 0.8078, 0.8983]], "relaxed_in": "r²SCAN", "starting_structure": "a calculated one from the Alexandria database"}, "ground_state": {"method": "r²SCAN", "program": "dft", "energy_above_hull_meV_per_atom": 77, "magnetic_order": "none"}, "notes_on_the_results": {"notes": ["The Born charges, as means over directions and each element's atoms, are 3.76 for Y, 2.28 for As and −2.01 for O. A line's dipole needn't follow from the mean Born charges, since their principal values run from 1.73 to 2.55 for As and from −3.30 to −1.02 for O."]}, "run_times": {"this_property": ["r²SCAN DFPT Γ-point phonons, permittivity and Born charges with their ground state (5 atoms, 108 k-points, further k-points of its own for the field's response): 23 s on 4 vCPUs (AMD EPYC)."]}}